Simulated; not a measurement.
{"formula": "EuPd3", "space_group": "Pm-3m", "property": "magnetic ground state among collinear orders", "method": {"name": "r²SCAN", "program": "dft", "known_error": "On compounds whose moments are Eu's in our tests, it told rightly whether a magnet has a net moment or is an antiferromagnet in 40 of 65, gave a net moment to 25 of the 51 antiferromagnets, and gave moments to all 6 that have no magnetic order. Its competing phases and elements may have used one too. Put on one zero, their energies agreed within 0.13 meV per atom in nine of ten, but about one magnetic run in fifty ended in another state."}, "notes": ["The moments are spins alone, and a site's is that within a sphere whose radius is about 0.4 of its atom's shortest bond.", "A real form can lie above another if it is made at high pressure or temperature. DFT can also misrank two forms, as r²SCAN puts rutile above anatase, and hcp Co above bcc.", "r²SCAN puts Eu's filled 4f levels too high, which narrows the gap of a compound of divalent Eu or closes it, and its volume can be 5% too small. It also binds trivalent Eu too weakly, by about 0.6 eV for each Eu atom beyond its usual error, in our test against measurement.", "r²SCAN can choose the wrong magnetic order in a metal."], "caution": "Some of these results are doubtful; see the notes after them.", "values": {"magnetic_order": "antiferromagnetic", "kind_of_order_is_decided_in_this_method": true, "net_moment_μB_per_formula_unit": 0.0, "site_moments_μB": {"Eu": [6.49, -6.49]}, "list_of_orders": [{"order": "the ground state's order (spins opposed in 1/3 of the Eu–Eu pairs at 4.15 Å)", "energy_meV_per_magnetic_atom": -13.0}, {"order": "parallel spins", "energy_meV_per_magnetic_atom": 0}, {"order": "spins opposed in 2/3 of the Eu–Eu pairs at 4.15 Å", "energy_meV_per_magnetic_atom": 18.3}, {"order": "spins opposed in all of the Eu–Eu pairs at 4.15 Å", "energy_meV_per_magnetic_atom": 29}]}, "structure": {"cell": {"a": 4.153}, "sites": [["Eu", "1a", 0, 0, 0], ["Pd", "3c", 0, 0.5, 0.5]], "relaxed_in": "r²SCAN", "starting_structure": "a calculated one from the Materials Project"}, "measured": ["Measurements find no magnetic order, on single crystals and polycrystals (quoted by Kölsch et al., arXiv:2306.05355, 2023)."], "ground_state": {"method": "r²SCAN", "program": "dft", "energy_above_hull_meV_per_atom": 42}, "notes_on_the_results": {"notes": ["By their coarse meshes of k-points, the list's energies can be several meV off.", "The crystal lies 42 meV per atom above another structure of this formula, one built by analogy with a form of PrNi₃, in space group R-3m.", "Spins are opposed in 1/3 of the Eu–Eu pairs at 4.15 Å and in 2/3 at 5.87 Å. The spins form alternating (100) layers, 4.2 Å apart.", "This is the lowest state found from four collinear starts. The list's distances and energies, per Eu, are from rougher runs with fewer k-points, on the structure relaxed from parallel spins. With the full k-points, and relaxed only where that promised a gain, this state lies 16.9 meV per Eu below parallel spins. Relaxing this order promised next to no gain, so its structure is the one to which the parallel start relaxed."]}}